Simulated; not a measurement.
{"formula": "Sc4SnSe3", "space_group": "I4/mmm", "property": "Bader charges", "method": {"name": "r²SCAN, with Bader's analysis of the density", "program": "our DFT code", "known_error": "In our tests on over 100 crystals, our DFT code's and VASP's mean charges of an element differed by 0.01 e in the median, and by about 0.3 e at most, in perchlorates, where our DFT code's match a calculation with all the electrons."}, "notes": ["A Bader charge is not an oxidation state: in a salt it's usually smaller, and in an alloy it also counts how the atoms share the space.", "Our own script averages the atoms' charges, and gives any maximum of the density on a bond between two like atoms of a non-metal or metalloid to those atoms.", "Electrons between the atoms, as in an electride, count as an atom's unless the density has a maximum there.", "The values leave out spin–orbit coupling."], "structure": {"cell": {"a": 5.584, "c": 11.158}, "sites": [["Sc", "4c", 0, 0.5, 0], ["Sc", "4e", 0, 0, 0.2528], ["Sn", "2a", 0, 0, 0], ["Se", "2b", 0, 0, 0.5], ["Se", "4d", 0, 0.5, 0.25]], "relaxed_in": "r²SCAN", "starting_structure": "a calculated one from the Alexandria database"}, "values": {"mean_charges_e": {"Sc": 1.59, "Sn": -1.8, "Se": -1.51}, "mean_basin_volumes_Å3": {"Sc": 11.9, "Sn": 35.6, "Se": 30.3}}, "ground_state": {"method": "r²SCAN", "program": "our DFT code", "energy_above_hull_meV_per_atom": 50, "magnetic_order": "none"}, "run_times": {"this_property": ["Our DFT code, r²SCAN single point with Bader charges (8 atoms, 600 k-points): 24 s on 4 vCPUs (Intel Xeon)."]}}